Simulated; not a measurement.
{"formula": "BaBiSb", "space_group": "Cmcm", "property": "orbital make-up of the electronic states", "method": {"name": "r²SCAN+rVV10, with Löwdin's projections of the states", "program": "our DFT code", "known_error": "In our tests on 61 crystals, our DFT code and VASP agreed within 0.05 eV on a centre and 1 point on a share nine times in ten, but another choice of orbitals often changes a share by 10 to 60% of itself, and typically moves a centre by 0.1 eV, or by 0.3 for an early metal's d and 0.7 for a metal's p."}, "notes": ["Our DFT code projects the states on free atoms' orbitals, made orthogonal by Löwdin's method, and our own script averages over energy, so counts and shares are approximate.", "A shell's centre is the mean energy of the middle 80% of its filled states, over all its element's atoms, and its marks are the means around their 10% and 90% points. Its count includes its share of the bonds, so a formally empty shell has one too.", "Energies are from the Fermi level, and states are counted down to −17 eV. A shell may have gaps between its marks, so its centre is a mean and needn't be a level. Weight in a distant band can pull a mark far out, and the centre too.", "Densities of states are of both spins, and are converged to about 5%, except beside narrow peaks and in dips. Those at the Fermi level are averaged over about 0.1 eV, so beside a steep edge they take in its tail.", "The rest of the states lies in shells that aren't named, such as most elements' outer s, or in no orbital, as between the atoms. Most metals' empty p shells aren't projected on, so their neighbours' counts and shares take in part of that weight.", "The empty d shell of Ba is projected on for the shares, and not for the counts.", "The d shell of Ba is wide enough to take in part of the neighbours' states, so its weight at the Fermi level can be too high.", "These states are calculated without spin–orbit coupling, which would split Ba 5p, Bi 6p and Sb 5p."], "values": {"filled_shells": {"Ba 5p": {"electrons_per_atom": 6.0, "centre_eV": -13.72, "lower_mark_eV": -13.9, "upper_mark_eV": -13.1}, "Bi 6s": {"electrons_per_atom": 1.9, "centre_eV": -10.33, "lower_mark_eV": -11.6, "upper_mark_eV": -7.9}, "Bi 6p": {"electrons_per_atom": 3.7, "centre_eV": -1.77, "lower_mark_eV": -4.8, "upper_mark_eV": -0.5}, "Sb 5s": {"electrons_per_atom": 1.8, "centre_eV": -9.36, "lower_mark_eV": -11.4, "upper_mark_eV": -6.0}, "Sb 5p": {"electrons_per_atom": 3.9, "centre_eV": -2.69, "lower_mark_eV": -6.0, "upper_mark_eV": -1.0}}, "states_at_the_fermi_level_per_eV_per_atom": 0.26, "mean_states_per_eV_per_atom_in_ranges_from_the_fermi_level": {"−1.5 to 0 eV": 0.64, "−0.3 to 0 eV": 0.3, "0 to 0.3 eV": 0.32, "0 to 1.5 eV": 0.45}, "shares_at_the_fermi_level_percent": {"Bi 6p": 44, "Sb 5p": 28, "Ba 5d": 18, "Bi 6s": 3, "Sb 5s": 2, "the rest": 5}, "states_at_the_fermi_level_per_eV_per_atom_of_its_element": {"Ba 5d": 0.14, "Bi 6s": 0.025, "Bi 6p": 0.34, "Sb 5s": 0.016, "Sb 5p": 0.22}}, "structure": {"cell": {"a": 5.001, "b": 19.223, "c": 4.475}, "sites": [["Ba", "4c", 0, 0.1046, 0.25], ["Bi", "4c", 0, 0.7425, 0.25], ["Sb", "4c", 0, 0.4512, 0.25]], "relaxed_in": "r²SCAN+rVV10", "starting_structure": "a calculated one from the Alexandria database"}, "ground_state": {"method": "r²SCAN+rVV10", "program": "our DFT code", "energy_above_hull_meV_per_atom": 27, "magnetic_order": "none"}, "notes_on_the_results": {"notes": ["Within 1.5 eV of the Fermi level the density of states, per eV and atom and averaged over about 0.1 eV, is highest (0.98) at −1.15 eV. It stays above half of that from −1.93 to −0.48 eV, which reaches beyond those 1.5 eV. Within 1.5 eV of the Fermi level it is lowest (0.24) at +0.05 eV.", "The remaining notes are on the crystal's structure and ground state.", "The crystal lies 27 meV per atom above another structure of this formula, one built by analogy with a form of PuBiSb, in space group P2_1/m.", "Spin–orbit coupling takes the ground state's density of states at the Fermi level from 0.26 to 0.39 per eV per atom."]}, "run_times": {"this_property": ["Our DFT code, r²SCAN+rVV10 single point with density of states, 2 runs (6 atoms, 8×8×8 k-mesh, 2,940-point k-mesh for the density of states): 28 to 38 s each on 16 vCPUs (AMD EPYC).", "Of these, the runs added for the analysis of the shells (methods run: r²SCAN+rVV10) used 10 vCPU-minutes.", "Of these, the runs added for the analysis of the Fermi level (methods run: r²SCAN+rVV10) used 7.5 vCPU-minutes.", "A calculation may also rest on runs that weren't added for it."]}}